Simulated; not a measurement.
{"formula": "As2O5", "space_group": "P2_12_12_1", "property": "point defect", "of": {"defect": "interstitial H"}, "method": {"name": "HSE06 supercell at one k-point, with the atoms held where r²SCAN left them after a search in PBEsol, and corrected for its size", "program": "VASP 6.6.1, with our DFT code for the band gap and the permittivities, and pydefect 0.10.1 for the correction"}, "notes": ["Charges from +1 to −1 were calculated, in a supercell of 84 atoms whose images lie 9.7 Å apart. There, at one mean-value k-point, away from Γ, VASP relaxed twelve defect structures with PBEsol, and then, with r²SCAN, the best at each charge that the defect held. A relaxation stops, often at its first step in the second functional, once it is predicted to gain under 4 meV more in the first or 8 meV in the second, and that gain is counted. One that runs out of steps may have up to 50 meV left. The size correction (after Kumagai and Oba) uses a static permittivity of 7.9 to 10.5 by axis.", "Only its likeliest places were calculated, so a lower one may have been missed. Only the nearest neighbours are listed, so longer bonds may be left out.", "The remaining notes are on the crystal's structure and ground state.", "The gap in r²SCAN is typically 20 to 30% too narrow, by our tests."], "caution": "Some of these results are doubtful; see the notes after them.", "values": {"host_band_gap_eV": 3.77, "stable_charges": [1, 0], "further_charges_may_be_stable": true, "transition_levels": [{"charges": "+1/0", "above_valence_band_eV": null, "below_conduction_band_eV": null}]}, "structure": {"cell": {"a": 4.643, "b": 8.49, "c": 8.692}, "sites": [["As", "4a", 0.1156, 0.0326, 0.284], ["As", "4a", 0.1221, 0.6528, 0.902], ["O", "4a", 0.0492, 0.0049, 0.4748], ["O", "4a", 0.0965, 0.3161, 0.5408], ["O", "4a", 0.1392, 0.1088, 0.7538], ["O", "4a", 0.1755, 0.52, 0.3306], ["O", "4a", 0.2109, 0.2233, 0.2525]], "relaxed_in": "r²SCAN", "starting_structure": "a measured one from the Crystallography Open Database"}, "ground_state": {"method": "r²SCAN", "program": "our DFT code", "energy_above_hull_meV_per_atom": 0, "magnetic_order": "none"}, "notes_on_the_results": {"notes": ["VASP then ran HSE06 on two of the defect's structures and on the perfect cell, with the atoms held. Those are the states that were stable in r²SCAN or might become so, and the hybrid hasn't tested any other charge. The valence-band top is the perfect cell's highest level, moved by r²SCAN's step from its k-point to the true top, and the gap of 3.8 eV is HSE06's by our DFT code.", "As the Fermi level rises through the gap, the defect's charge goes from +1 to 0. (+1/0) isn't settled: at a charge of 0, the study in r²SCAN, with self-interaction taken out, traps its electron, and the hybrid binds it less than that study does, and by under 0.6 eV if at all, on a structure from that study. It isn't known whether the defect can turn negative.", "Counting from the valence-band top, the study from r²SCAN's energies, in the same gap, has (+1/0) at 3.33 eV. That study's energy at a charge of 0 isn't plain r²SCAN's, whose self-interaction tends to spread a carrier. The trapped electron's energy is taken from its orbital, as calculated in the same structure without that carrier. Not all of that study's levels are settled.", "At a charge of +1, it has 1 O at 0.98 Å.", "With self-interaction taken out, the study in r²SCAN traps an electron 0.44 eV from the conduction-band bottom, at a charge of 0. Methods can differ by half an eV or more on such a carrier, even on one structure.", "These further numbers aren't settled. A state at a charge of 0 isn't counted, since a carrier is bound less than in r²SCAN with its self-interaction taken out. If it is counted, then by HSE06's own states, at +1 and 0, (+1/0) lies 0.12 eV inside the conduction band.", "No starting structure put a second electron into the first one's distortion, so a state with two may lie lower than any here, which would deepen its level or add one.", "HSE06 often makes so wide a gap too narrow, by a few tenths of an eV or, in the widest, by over 2 eV, so levels may lie further from one edge or both than is given, and one just inside the true gap may be missed."], "on_the_method": {"known_error": "This sort of defect wasn't checked systematically, but donors' levels deeper than 0.1 eV were 0.3 eV from measured ones on average, and anion vacancies' 0.5 eV."}}, "run_times": {"this_property": ["Our DFT code, r²SCAN single point (28 atoms, 45 k-points): 20 s on 4 vCPUs (Intel Xeon).", "Our DFT code, HSE06 single point (28 atoms, 45 k-points): 86 s on 16 vCPUs (AMD EPYC).", "Our DFT code, r²SCAN single point with band energies (28 atoms, 72 k-points, bands at 4 k-points): 37 s on 4 vCPUs (Intel Xeon).", "Our DFT code, r²SCAN DFPT Γ-point phonons, permittivity and Born charges with their ground state (28 atoms, 54 k-points, further k-points of its own for the field's response): 2.8 min on 16 vCPUs (AMD EPYC).", "pydefect, finite-size charge corrections, 21 runs: 2 to 4 s each on 4 vCPUs (AMD EPYC), summing to 50 s.", "Its runs, timed or not, include those on the perfect crystal, and the semilocal search for the defect's structures."]}}